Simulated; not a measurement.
{"formula": "KCO2N5", "space_group": "P2_1/c", "property": "relaxed structure and formation energy", "method": {"name": "r²SCAN", "program": "dft", "known_error": "On compounds other than oxides and halides in our tests, it missed measured formation enthalpies by 0.06 eV per atom and volumes by 1.6% on average. Its competing phases and elements may have used one too. Put on one zero, their energies agreed within 0.13 meV per atom in nine of ten, but about one magnetic run in fifty ended in another state."}, "notes": ["The hull is built from a list of measured and predicted phases of these elements, in the same method. Most of those were relaxed by a learned potential and then loosely by DFT, which in a few left the potential's cell as it was.", "A label such as O1 counts that element's sites, in the structure's order.", "The formation energy is relative to bcc K, graphite, O₂ molecules and N₂ molecules.", "Our list of phases has no other structure of this formula, so none was compared.", "The gap in r²SCAN is typically 20 to 30% too narrow, by our tests."], "structure": {"cell": {"a": 4.799, "b": 13.284, "c": 7.979, "beta": 96.53}, "sites": [["K", "4e", 0.159, 0.1351, 0.258], ["C", "4e", 0.4502, 0.6208, 0.7862], ["O", "4e", 0.2216, 0.1338, 0.8972], ["O", "4e", 0.3549, 0.5155, 0.3287], ["N", "4e", 0.1412, 0.6355, 0.948], ["N", "4e", 0.237, 0.7272, 0.9149], ["N", "4e", 0.2749, 0.5668, 0.8679], ["N", "4e", 0.3633, 0.0771, 0.8201], ["N", "4e", 0.4332, 0.7194, 0.8122]], "relaxed_in": "r²SCAN", "before_relaxation": {"source": "a measured one from the Crystallography Open Database", "space_group": "P2_1/c", "cell": {"a": 4.827, "b": 13.172, "c": 7.942, "beta": 96.36}, "sites": [["K", "4e", 0.1548, 0.1408, 0.2619], ["C", "4e", 0.4554, 0.6178, 0.7894], ["O", "4e", 0.2171, 0.133, 0.8959], ["O", "4e", 0.3506, 0.5185, 0.3317], ["N", "4e", 0.1454, 0.6313, 0.9495], ["N", "4e", 0.2458, 0.7233, 0.9241], ["N", "4e", 0.277, 0.562, 0.8647], ["N", "4e", 0.3578, 0.0745, 0.8204], ["N", "4e", 0.4459, 0.7162, 0.8208]]}}, "values": {"formation_energy_eV_per_atom": -0.134, "energy_above_hull_meV_per_atom": 636, "cohesive_energy_eV_per_atom": 4.37, "band_gap_eV": 3.08, "gap_is_direct": false, "least_direct_gap_eV": 3.1, "density_g_per_cm3": 2.01, "volume_Å3_per_atom": 14.04, "magnetic_order": "none", "dimensions_of_bonding": 3, "is_polar": false, "nearest_neighbours_Å": {"O–N": 1.23, "N–N": 1.32, "C–N": 1.33, "K–N": 2.85}, "neighbours": {"K": "4 N at 2.85 to 2.89 Å and 4 O at 2.93 to 3.27 Å [1 more N at 3.43 Å]", "C": "3 N (2 at 1.33 and 1 at 1.42 Å)", "O1 and O2": "1 N at 1.23 Å and 2 K at 2.93 to 3.27 Å", "N1 and N2": "2 N at 1.32 to 1.34 Å (110° apart) and 1 K at 2.88 to 2.89 Å", "N3 and N5": "1 N at 1.32 Å, 1 C at 1.33 Å (N–N–C 103 to 104°) and 1 K at 2.85 to 2.86 Å", "N4": "2 O at 1.23 Å (124° apart) and 1 C at 1.42 Å"}, "lowest_mixture_of_other_formulas": [{"formula": "N2", "space_group": "Pa-3", "share_of_atoms": 0.556, "formation_energy_eV_per_atom": -0.016, "structure_is_from": "the Materials Project"}, {"formula": "K2C2O5", "space_group": "P2_1", "share_of_atoms": 0.25, "formation_energy_eV_per_atom": -1.768, "structure_is_from": "our own calculations"}, {"formula": "K2CO3", "space_group": "P2_1/c", "share_of_atoms": 0.167, "formation_energy_eV_per_atom": -1.914, "structure_is_from": "the Materials Project"}, {"formula": "C", "share_of_atoms": 0.028}], "energy_above_that_mixture_meV_per_atom": 636}, "measured": ["Measured at 200 K: a = 4.827 Å, b = 13.172 Å, c = 7.942 Å and β = 96.36° (Dalton Transactions, 2008; COD 7004733). The relaxed volume is 0.7% larger. In the measured cell, the relaxed fractional coordinates put every atom within 0.10 Å of its measured place.", "Measured: volume 13.94 Å³/atom (200 K, diffraction)."], "notes_on_the_results": {"notes": ["DFT reaches this structure both by itself and after a learned potential has taken the relaxation's first steps. No distortion of lower symmetry was looked for, except any that an order of spins or orbitals brings, so the crystal may be unstable against one.", "The relaxed crystal is itself among the listed phases, and the Materials Project or the COD lists a sample in its space group.", "No moments survive from a start with parallel spins.", "The band gap is indirect, from a point near k = (0.29, 0, 0.4) to the zone-boundary point k = (0.5, 0, −0.5). The least direct gap lies at a point near k = (0.43, 0, −0.5). Here k is in the reciprocal axes of the conventional cell."]}, "run_times": {"relaxation_and_ground_state": ["The learned potential PET-MAD, first guess at the structure, which DFT may not use (36 atoms): 23 s on 4 vCPUs (AMD EPYC).", "r²SCAN single point, 3 runs (36 atoms): from 20 s (20 k-points, spin-polarised) to 34 s (80 k-points) on 4 vCPUs, summing to 77 s.", "r²SCAN relaxation, 3 runs (36 atoms): from 40 s (12 k-points, 6 steps) to 1.7 min (20 k-points, 10 steps) on 4 vCPUs (Intel Xeon), summing to 3.2 min.", "r²SCAN single point with band energies (36 atoms, 20 k-points, bands at 60 k-points): 38 s on 16 vCPUs (AMD EPYC).", "r²SCAN single point with band energies (36 atoms, 20 k-points, bands at 40 k-points): 64 s on 4 vCPUs (Intel Xeon Platinum 8488C).", "Together these used 34 vCPU-minutes."]}}